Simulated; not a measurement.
{"formula": "Ga2BiSb", "space_group": "I-42d", "property": "phonon-limited electrical resistivity", "method": {"name": "An attempt at harmonic phonons and their coupling to the electrons by linear response in PBEsol, with spin–orbit coupling, and then at the Boltzmann equation, whose result our own script scales to the converged plasma energy", "program": "dft"}, "notes": ["Bi and Sb are ordered here on sites with like surroundings, over which a real sample may mix them at random. The resistivity is the ordered model's. Scattering by disorder is left out, and can far outweigh the phonons', so the disordered alloy's may be many times higher.", "The second relaxation and the linear response have no dispersion forces.", "The second relaxation has no spin–orbit coupling.", "It's in PBEsol since we don't run r²SCAN's linear response with spin–orbit coupling."], "caution": "Some of these results are doubtful; see the notes after them.", "values": {"resistivity_300K_microohm_cm": null}, "structure": {"cell": {"a": 6.214, "c": 12.401}, "sites": [["Ga", "8d", 0.2604, 0.25, 0.125], ["Bi", "4a", 0, 0, 0], ["Sb", "4b", 0, 0, 0.5]], "relaxed_in": "r²SCAN+rVV10", "starting_structure": "a calculated one from the Alexandria database"}, "ground_state": {"method": "r²SCAN+rVV10", "program": "dft", "energy_above_hull_meV_per_atom": 6, "magnetic_order": "none"}, "notes_on_the_results": {"notes": ["No value is given. The run for the linear response has 3.5 times as many states at the Fermi level as the ground state's, so its coupling could be that of another state. Relaxed again, its volume is 0.5% larger.", "The run's numbers follow all the same. They may be far off.", "The DFT code relaxed the crystal again in PBEsol, where its volume is 0.5% larger. Linear response gave its harmonic phonons and their coupling to the electrons, with spin–orbit coupling, on a mesh that stands for a supercell 12 Å wide. The electrons' smearing of 0.4 eV, with which the phonons were calculated, can hide a weak charge-density wave. For the sums over the Fermi surface, the phonons and their coupling were interpolated onto a much denser mesh.", "By the Boltzmann equation, phonons give a perfect crystal 27.3 μΩ cm at 300 K, as the inverse of its mean conductivity. It is 27.0 in the plane of a and b, and 28.1 along c.", "Carriers, in PBEsol: a plasma energy of 1.53 eV, 0.07 states per eV per atom at the Fermi level, and a root mean square speed of 0.62 × 10⁶ m/s. The plasma energy is a root mean square over directions. It is 1.53 in the plane of a and b, and 1.51 along c.", "Scattering: λ = 0.06, and λ_tr = 0.06 with each collision counted by how much it turns the current. Half of λ_tr comes from phonons under 12.2 meV. The lifetime, by Drude's formula, is 76.7 fs.", "In μΩ cm, the resistivity is 1207 λ_tr over the square of the plasma energy in eV, times 0.97 for how fully 300 K excites the phonons, and times 0.99 for the rest: the current favours the states that scatter least, and the bands change within kT of the Fermi level. With only the temperature and the phonons' excitation changed, as in Ziman's formula, it rises by 0.353% per K at 300 K, and falls to 5.10 μΩ cm at 77 K, where that formula errs high. Half of the resistivity at 77 K comes from phonons under 5.9 meV.", "The mean free path, weighted by the current, is 53.6 nm. A square wire 8 nm wide along a, the best of three directions at right angles, would have 175 μΩ cm, if its walls scatter every electron diffusely. Wires in other directions may differ: in our two tests on cubic metals, they gave up to 7% more in NiAl, and about twice as much in ReO₃.", "By Drude's formula, the resistivity is scaled from the plasma energy on the Fermi surface's mesh to the converged one. The mean free path isn't scaled, and its change with the mesh isn't given. With an eighth of the points on the mesh for the Fermi surface, the resistivity comes out 3% higher, and changes by up to 4% along single directions, and the wire's differs by 1%. The full mesh's density of states is within 3% of the converged one. The phonons' own mesh wasn't refined. The phonons were calculated directly at none of the wavevectors that would double the primitive cell, so an instability there could be missed.", "The remaining notes are on the crystal's structure and ground state.", "The ground state's bands, in r²SCAN+rVV10, touch or overlap only slightly, and that functional can close a real gap."], "on_the_method": {"known_error": "In our tests on 16 heavy metals it gave 0.6 to 1.3 times the measured resistivities, and typically 0.85 times. Those runs had passed the checks that this one failed."}}, "run_times": {"this_property": ["PBEsol single point, 2 runs (8 atoms): 5 s (36 k-points) and 12 s (392 k-points) on 4 vCPUs (AMD EPYC).", "PBEsol relaxation (8 atoms, 144 k-points, 4 steps): 11 s on 4 vCPUs (AMD EPYC).", "PBEsol+SOC DFPT electron–phonon coupling with its ground state, Boltzmann resistivity and Eliashberg equations (8 atoms, 243 k-points, 9-point q-mesh, 4,608-point fine k- and q-mesh): 5.9 h on 60 vCPUs (Intel Xeon).", "Together these used 356 vCPU-hours."]}}